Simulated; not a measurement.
{"formula": "CaFe4(PO4)4", "space_group": "P1", "property": "electric field gradients and quadrupole couplings", "method": {"name": "r²SCAN+U (U = 2.5 eV on Fe)", "program": "dft", "known_error": "In our tests on 74 crystals, none a known magnet or with a U, 83 quadrupole couplings lay typically 10% from the measured ones, but small ones can be far off, and in four salts with nearly degenerate d orbitals Fe's Mössbauer splittings were mostly 1.6 to 3 times too large."}, "notes": ["The gradients are for atoms at rest. Vzz is the tensor's principal value of largest size. A coupling is the size of eQVzz/h, for the isotope's tabulated quadrupole moment Q (Stone, IAEA, INDC(NDS)-0833, 2021). A site's number counts its element's sites in the structure's order.", "The gradients are those of the magnetic state, whose order, uneven filling of the orbitals or slight distortion can give a site a gradient or an asymmetry that the structure's symmetry forbids. Where it makes a site's atoms differ, the largest is given. An NQR line leaves out the hyperfine field of that order, which would split it.", "The remaining notes are on the crystal's structure and ground state.", "In our tests on oxides, the gap in r²SCAN with a U missed measured ones by 0.5 eV on average, and was about as often too wide as too narrow.", "r²SCAN+U can choose the wrong magnetic order, or give one to a crystal that really has none."], "caution": "Some of these results are doubtful; see the notes after them.", "values": {"sites": {"Ca": {"Vzz_1e21_V_per_m2": 5.42, "asymmetry": 0.57, "isotope": "43Ca", "quadrupole_coupling_size_MHz": 5.35, "highest_NQR_line_MHz": 1.11}, "Fe1": {"Vzz_1e21_V_per_m2": 13.3, "asymmetry": 0.02}, "Fe2": {"Vzz_1e21_V_per_m2": 4.59, "asymmetry": 0.6}, "Fe3": {"Vzz_1e21_V_per_m2": 3.34, "asymmetry": 0.7}, "Fe4": {"Vzz_1e21_V_per_m2": 13.4, "asymmetry": 0.38}, "P1": {"Vzz_1e21_V_per_m2": -0.4, "asymmetry": 0.62}, "P2": {"Vzz_1e21_V_per_m2": 1.28, "asymmetry": 0.82}, "P3": {"Vzz_1e21_V_per_m2": 1.21, "asymmetry": 0.87}, "P4": {"Vzz_1e21_V_per_m2": 1.59, "asymmetry": 0.67}, "O1": {"Vzz_1e21_V_per_m2": 8.49, "asymmetry": 0.48, "Vzz_axis": "towards a neighbouring P", "isotope": "17O", "quadrupole_coupling_size_MHz": 5.26, "highest_NQR_line_MHz": 1.51}, "O2": {"Vzz_1e21_V_per_m2": 9.33, "asymmetry": 0.27, "Vzz_axis": "towards a neighbouring P", "isotope": "17O", "quadrupole_coupling_size_MHz": 5.78, "highest_NQR_line_MHz": 1.71}, "O3": {"Vzz_1e21_V_per_m2": 9.53, "asymmetry": 0.34, "Vzz_axis": "towards a neighbouring P", "isotope": "17O", "quadrupole_coupling_size_MHz": 5.9, "highest_NQR_line_MHz": 1.73}, "O4": {"Vzz_1e21_V_per_m2": 8.4, "asymmetry": 0.39, "Vzz_axis": "towards a neighbouring P", "isotope": "17O", "quadrupole_coupling_size_MHz": 5.2, "highest_NQR_line_MHz": 1.52}, "O5": {"Vzz_1e21_V_per_m2": 10.6, "asymmetry": 0.07, "Vzz_axis": "towards a neighbouring P", "isotope": "17O", "quadrupole_coupling_size_MHz": 6.59, "highest_NQR_line_MHz": 1.98}, "O6": {"Vzz_1e21_V_per_m2": 9.52, "asymmetry": 0.27, "Vzz_axis": "towards a neighbouring P", "isotope": "17O", "quadrupole_coupling_size_MHz": 5.89, "highest_NQR_line_MHz": 1.74}, "O7": {"Vzz_1e21_V_per_m2": 8.62, "asymmetry": 0.56, "Vzz_axis": "towards a neighbouring P", "isotope": "17O", "quadrupole_coupling_size_MHz": 5.33, "highest_NQR_line_MHz": 1.52}, "O8": {"Vzz_1e21_V_per_m2": 9.35, "asymmetry": 0.31, "Vzz_axis": "towards a neighbouring P", "isotope": "17O", "quadrupole_coupling_size_MHz": 5.79, "highest_NQR_line_MHz": 1.7}, "O9": {"Vzz_1e21_V_per_m2": 8.11, "asymmetry": 0.57, "Vzz_axis": "towards a neighbouring P", "isotope": "17O", "quadrupole_coupling_size_MHz": 5.02, "highest_NQR_line_MHz": 1.43}, "O10": {"Vzz_1e21_V_per_m2": 9.2, "asymmetry": 0.33, "Vzz_axis": "at 13° to its shortest bond (to P)", "isotope": "17O", "quadrupole_coupling_size_MHz": 5.7, "highest_NQR_line_MHz": 1.67}, "O11": {"Vzz_1e21_V_per_m2": 9.74, "asymmetry": 0.22, "Vzz_axis": "towards a neighbouring P", "isotope": "17O", "quadrupole_coupling_size_MHz": 6.03, "highest_NQR_line_MHz": 1.79}, "O12": {"Vzz_1e21_V_per_m2": 9.73, "asymmetry": 0.19, "Vzz_axis": "towards a neighbouring P", "isotope": "17O", "quadrupole_coupling_size_MHz": 6.02, "highest_NQR_line_MHz": 1.79}, "O13": {"Vzz_1e21_V_per_m2": 10.5, "asymmetry": 0.07, "Vzz_axis": "towards a neighbouring P", "isotope": "17O", "quadrupole_coupling_size_MHz": 6.53, "highest_NQR_line_MHz": 1.96}, "O14": {"Vzz_1e21_V_per_m2": 9.21, "asymmetry": 0.35, "Vzz_axis": "towards a neighbouring P", "isotope": "17O", "quadrupole_coupling_size_MHz": 5.7, "highest_NQR_line_MHz": 1.67}, "O15": {"Vzz_1e21_V_per_m2": 8.08, "asymmetry": 0.41, "Vzz_axis": "towards a neighbouring P", "isotope": "17O", "quadrupole_coupling_size_MHz": 5.0, "highest_NQR_line_MHz": 1.46}, "O16": {"Vzz_1e21_V_per_m2": 9.44, "asymmetry": 0.25, "Vzz_axis": "towards a neighbouring P", "isotope": "17O", "quadrupole_coupling_size_MHz": 5.85, "highest_NQR_line_MHz": 1.73}}}, "structure": {"cell": {"a": 5.371, "b": 8.455, "c": 8.719, "alpha": 93.58, "beta": 93.69, "gamma": 102.97}, "sites": [["Ca", "1a", -0.0054, -0.0029, -0.0012], ["Fe", "1a", 0.2915, 0.6819, 0.0133], ["Fe", "1a", 0.3842, 0.2408, 0.4971], ["Fe", "1a", 0.7477, 0.7901, 0.5145], ["Fe", "1a", 0.7084, 0.3201, 0.0139], ["P", "1a", 0.1943, 0.3231, 0.1717], ["P", "1a", 0.2482, 0.852, 0.3388], ["P", "1a", 0.7403, 0.6687, 0.8386], ["P", "1a", 0.884, 0.1785, 0.6746], ["O", "1a", 0.0284, 0.7482, 0.8577], ["O", "1a", 0.1674, 0.2538, 0.6548], ["O", "1a", 0.1601, 0.4764, 0.0969], ["O", "1a", 0.1737, 0.8458, 0.1658], ["O", "1a", 0.3004, 0.0281, 0.4086], ["O", "1a", 0.325, 0.3682, 0.3361], ["O", "1a", 0.3512, 0.2256, 0.0761], ["O", "1a", 0.4889, 0.7829, 0.3579], ["O", "1a", 0.6107, 0.7915, 0.9272], ["O", "1a", 0.6435, 0.6485, 0.6661], ["O", "1a", 0.7182, 0.2749, 0.5876], ["O", "1a", 0.6636, 0.5065, 0.9074], ["O", "1a", 0.8209, 0.9992, 0.6102], ["O", "1a", 0.8423, 0.1802, 0.846], ["O", "1a", 0.922, 0.2115, 0.1684], ["O", "1a", 1.0317, 0.7477, 0.4204]], "relaxed_in": "r²SCAN+U (U = 2.5 eV on Fe)", "starting_structure": "a calculated one from the Alexandria database"}, "ground_state": {"method": "r²SCAN+U", "program": "dft", "energy_above_hull_meV_per_atom": 74, "magnetic_order": "ferrimagnetic"}, "notes_on_the_results": {"notes": ["By Löwdin's projections, O11's p orbital along the axis of Vzz holds 1.58 electrons, and the two across it 1.79 each on average; O13's p orbital along the axis of Vzz holds 1.58 electrons, and the two across it 1.81 each on average; O5's p orbital along the axis of Vzz holds 1.58 electrons, and the two across it 1.81 each on average. These counts move charge from anions to cations, so they compare only between sites with like neighbours, and to about 0.03 electron. In our tests such counts followed large changes of a gradient, but not always those of about 10%.", "Where the asymmetry is near 1, Vzz's sign and axis say little.", "The remaining notes are on the crystal's structure and ground state.", "The crystal's relaxation moved far from the starting structure.", "Its opposed Fe moments are equal, as in an antiferromagnet, and it counts as ferrimagnetic only because no symmetry relates their sites.", "The electrons with a U may settle in several states, and this is the lowest that a search found in this cell."]}, "run_times": {"this_property": ["r²SCAN+U single point with electric field gradients (25 atoms, 112 k-points, spin-polarised): 2.5 min on 16 vCPUs (AMD EPYC).", "r²SCAN+U single point (25 atoms, 112 k-points, spin-polarised): 3.0 min on 16 vCPUs (AMD EPYC).", "Together these used 88 vCPU-minutes."]}}